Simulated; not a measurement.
{"formula": "HfZr2IrAu2In3", "space_group": "Amm2", "property": "Bader charges", "method": {"name": "r²SCAN, with Bader's analysis of the density", "program": "our DFT code", "known_error": "In our tests on over 100 crystals, our DFT code's and VASP's mean charges of an element differed by 0.01 e in the median, and by about 0.3 e at most, in perchlorates, where our DFT code's match a calculation with all the electrons."}, "notes": ["A Bader charge is not an oxidation state: in a salt it's usually smaller, and in an alloy it also counts how the atoms share the space.", "Our own script averages the atoms' charges, and gives any maximum of the density on a bond between two like atoms of a non-metal or metalloid to those atoms.", "Electrons between the atoms, as in an electride, count as an atom's unless the density has a maximum there.", "The values leave out spin–orbit coupling."], "values": {"mean_charges_e": {"Hf": 1.73, "Zr": 1.66, "Ir": -1.83, "Au": -1.93, "In": 0.22}, "mean_basin_volumes_Å3": {"Hf": 15.3, "Zr": 15.4, "Ir": 24.1, "Au": 27.3, "In": 18.8}}, "structure": {"cell": {"a": 4.087, "b": 12.351, "c": 7.178}, "sites": [["Hf", "2a", 0, 0, 0], ["Zr", "4d", 0, 0.1991, 0.4067], ["Ir", "2a", 0, 0, 0.6109], ["Au", "4e", 0.5, 0.1639, 0.104], ["In", "2b", 0.5, 0, 0.3541], ["In", "4e", 0.5, 0.1289, 0.7312]], "relaxed_in": "r²SCAN", "starting_structure": "a calculated one from the Open Quantum Materials Database"}, "ground_state": {"method": "r²SCAN", "program": "our DFT code", "energy_above_hull_meV_per_atom": 84, "magnetic_order": "none"}, "run_times": {"this_property": ["Our DFT code, r²SCAN single point with Bader charges (9 atoms, 480 k-points): 43 s on 4 vCPUs (AMD EPYC)."]}}